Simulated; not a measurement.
{"formula": "CaBi4Cu3O12", "space_group": "Im-3", "property": "magnetic ground state among collinear orders", "method": {"name": "r²SCAN+U (U = 3 eV on Cu)", "program": "dft", "known_error": "It can choose the wrong order, or give one to a crystal that really has none, and on three antiferromagnets of divalent Cu in our tests, r²SCAN with a U made the strongest coupling 1.3 to 1.9 times the measured one. Its competing phases and elements may have used any of our builds. Put on one zero, their energies agreed within 0.13 meV per atom in nine of ten, but about one magnetic run in fifty ended in another state."}, "notes": ["The moments are spins alone, and a site's is that within a sphere whose radius is about 0.4 of its atom's shortest bond.", "The values with spin–orbit coupling rest on a further run, with no atom moved and the spins started along c. All the others leave it out."], "caution": "Some of these results are doubtful; see the notes after them.", "values": {"magnetic_order": "antiferromagnetic", "kind_of_order_is_decided_in_this_method": true, "net_moment_μB_per_formula_unit": 0.0, "site_moments_μB": {"Cu": [0.61, -0.61], "O": [0.07, -0.07]}, "with_spin_orbit": {"sizes_of_spin_moments_μB": {"Cu": 0.61}}, "without_it_on_the_same_k_points": {"sizes_of_spin_moments_μB": {"Cu": 0.61}}, "list_of_orders": [{"order": "the ground state's order (spins opposed in all of the Cu–Cu pairs at 4.04 Å)", "energy_meV_per_magnetic_atom": -7.8}, {"order": "spins opposed in 1/3 of the Cu–Cu pairs at 4.04 Å", "energy_meV_per_magnetic_atom": -0.6}, {"order": "parallel spins", "energy_meV_per_magnetic_atom": 0}, {"order": "spins opposed in 2/3 of the Cu–Cu pairs at 4.04 Å", "energy_meV_per_magnetic_atom": 1.0}]}, "structure": {"cell": {"a": 8.085}, "sites": [["Ca", "2a", 0, 0, 0], ["Bi", "8c", 0.25, 0.25, 0.25], ["Cu", "6b", 0, 0.5, 0.5], ["O", "24g", 0, 0.1591, 0.3146]], "relaxed_in": "r²SCAN+U (U = 3 eV on Cu)", "starting_structure": "a calculated one from the Alexandria database"}, "ground_state": {"method": "r²SCAN+U", "program": "dft", "energy_above_hull_meV_per_atom": 100}, "notes_on_the_results": {"notes": ["By their coarse meshes of k-points, the list's energies can be several meV off.", "Spins are opposed in all of the Cu–Cu pairs at 4.04 Å and in none at 5.72 Å. The spins form alternating (111) layers, 2.3 Å apart.", "This is the lowest state found from five collinear starts. The list's distances and energies, per Cu, are from rougher runs with fewer k-points, on the structure relaxed from parallel spins. With the full k-points, and relaxed only where that promised a gain, this state lies 16.0 meV per Cu below parallel spins. Relaxing this order promised next to no gain, so its structure is the one to which the parallel start relaxed. The list leaves out the state without moments, which lies at +259.", "The electrons with a U may settle in several states, and this is the lowest that a search found in this cell.", "The crystal comes out as a metal with its U, which suits insulators: a U favours moments, and an order of charges or orbitals that would open a gap can be missed."]}}